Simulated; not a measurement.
{"formula": "Sb2Se3", "space_group": "Pnma", "property": "a dopant's or impurity's charge states, levels and formation energy", "of": {"defect": "interstitial F"}, "series": ["Guests between the atoms in Sb2Se3 (Pnma)", "F between the atoms in different crystals"], "results": {"r²SCAN+rVV10": {"method": {"name": "r²SCAN+rVV10 supercell at one k-point, searched from several starting structures in PBEsol, with more supplied afterwards, corrected for its size, and set against HSE06's band edges, with the energies of the states that are stable or nearly so from a larger supercell of 120 atoms at four k-points", "program": "VASP 6.6.1 for the supercells and the alignment of the band edges, and our DFT code for the host's permittivities, gap in HSE06 and competing phases, with our own scripts for the search, the relaxations and the size correction", "known_error": "As it's run here, against 10 measured levels of interstitials (all in Si or Ge), this method was 0.08 eV off on average, or 7% of the gap (18% at worst), where guessing mid-gap is 27% off. Any that it didn't find in the gap (2) count as at its edge. That passed our mark. The tests of the method as it's run here weren't blind: the calculation, and our rules for which values count, were refined after results on those cases had been seen, though nothing was fitted to them. Formation energies were checked only for 8 interstitial 3d metals in Si, and were 0.43 eV (16%) from measured ones on average, and mostly too low.", "formation_energies": "They are VASP's, all raised by 0.07 eV, which is our DFT code's difference from it on single points at a charge of −1, each with its own elements. That is because VASP's PAW files here are lighter."}, "values": {"host_band_gap_in_HSE06_eV": 1.41, "stable_charges": [3, 1, -1], "further_charges_may_be_stable": true, "transition_levels": [{"charges": "+3/+1", "above_valence_band_eV": 0.24, "below_conduction_band_eV": 1.17}, {"charges": "+1/-1", "above_valence_band_eV": 0.29, "below_conduction_band_eV": 1.12}], "formation_energy_with_fermi_level_at_valence_band_top_eV": {"+3": 0.07, "+1": 0.55, "-1": 1.14}, "formation_energy_with_fermi_level_in_mid_gap_eV": 0.43, "growth_for_these_energies": {"favours_the_defect": "most", "chemical_potentials_from_elements_at_0_K_eV": {"F": -3.12}, "in_equilibrium_with": ["solid SbSe₂ (structure by analogy)", "solid SbF₃ from the Materials Project"]}}, "bader_charges": {"method": "Bader's partition of r²SCAN+rVV10's density in our DFT code, on VASP's structures and spins, in units of e. They are usually much smaller than formal charges.", "by_the_cell's_charge": {"+3": {"guest": -0.77, "nearest_neighbours": [{"element": "Sb", "count": 1, "mean_charge": 1.35, "in_the_perfect_crystal": 1.01}]}, "+1": {"guest": -0.76, "nearest_neighbours": [{"element": "Sb", "count": 1, "mean_charge": 1.32, "in_the_perfect_crystal": 1.01}]}, "−1": {"guest": -0.81, "nearest_neighbours": [{"element": "Sb", "count": 2, "mean_charge": 1.17, "in_the_perfect_crystal": 1.01}]}}}, "second_code": {"method": "Our DFT code repeated the stable states in r²SCAN+rVV10 as single points on VASP's structures and spins, with its own PAW files and its own energies of the elements. It then searched each for a lower electronic state, with the spin free and the atoms held. The structures, the band edges, any change in a larger supercell and any hydrogen-like estimate are taken from the first calculation, so those aren't checked.", "levels_above_valence_band": {"(+3/+1)": {"VASP_eV": 0.24, "dft_eV": 0.24, "difference_as_percent_of_the_gap": 0.3}, "(+1/−1)": {"VASP_eV": 0.29, "dft_eV": 0.3, "difference_as_percent_of_the_gap": 0.6}}, "formation_energy_from_the_elements_in_mid_gap": {"VASP_eV": -2.75, "dft_eV": -2.69, "difference_as_percent": 2.5}, "search_by_charge": {"+3": "It found no state more than 0.05 eV lower.", "+1": "It found no state more than 0.05 eV lower.", "−1": "It found no state more than 0.05 eV lower."}}}, "HSE06": {"method": {"name": "HSE06 supercell at one k-point, with the atoms relaxed from where r²SCAN+rVV10 left them after a search in PBEsol, and from the structures that were supplied afterwards, and corrected for its size, with r²SCAN+rVV10's changes of energy in a larger supercell of 120 atoms at four k-points", "program": "Our DFT code, after the semilocal runs in VASP 6.6.1, with our own scripts for the search, the relaxations and the size correction", "known_error": "As it's run here, against 9 measured levels of interstitials (all in Si or Ge), this method was 0.13 eV off on average, or 12% of the gap (28% at worst), where guessing mid-gap is 26% off. Any that it didn't find in the gap (2) count as at its edge. That missed our pass mark, since it lacked over a fifth of the levels. It gave no value for 1 more. The tests of the method as it's run here weren't blind: the calculation, and our rules for which values count, were refined after results on those cases had been seen, though nothing was fitted to them."}, "values": {"host_band_gap_eV": 1.44, "stable_charges": [3, 1, -1], "further_charges_may_be_stable": true, "transition_levels": [{"charges": "+3/+1", "above_valence_band_eV": 0.29, "below_conduction_band_eV": 1.15}, {"charges": "+1/-1", "above_valence_band_eV": 0.46, "below_conduction_band_eV": 0.98}]}}, "DD-RSH-CAM": {"method": {"name": "DD-RSH-CAM supercell at one k-point, with the atoms relaxed from where r²SCAN+rVV10 left them after a search in PBEsol, and from the structures that were supplied afterwards, and corrected for its size, with r²SCAN+rVV10's changes of energy in a larger supercell of 120 atoms at four k-points", "program": "Our DFT code, after the semilocal runs in VASP 6.6.1, with our own scripts for the search, the relaxations and the size correction", "known_error": "As it's run here, against 9 measured levels of interstitials (all in Si or Ge), this method was 0.23 eV off on average, or 20% of the gap (54% at worst), and mostly too high, where guessing mid-gap is 26% off. Any that it didn't find in the gap (2) count as at its edge. That missed our pass mark, since it lacked over a fifth of the levels. It gave no value for 1 more. The tests of the method as it's run here weren't blind: the calculation, and our rules for which values count, were refined after results on those cases had been seen, though nothing was fitted to them."}, "values": {"host_band_gap_eV": 1.37, "stable_charges": [3, 1, -1], "further_charges_may_be_stable": true, "transition_levels": [{"charges": "+3/+1", "above_valence_band_eV": 0.3, "below_conduction_band_eV": 1.07}, {"charges": "+1/-1", "above_valence_band_eV": 0.4, "below_conduction_band_eV": 0.97}]}}}, "agreement": "The functionals r²SCAN+rVV10, HSE06 and DD-RSH-CAM agree that this defect can turn positive (a donor level) or negative (an acceptor level), and that it is stable at a charge of +3, +1 and −1. A level counts here however deep it is, and needn't dope the crystal. Further charges may be stable in each. Of the levels that can be compared, (+1/−1) differs most: r²SCAN+rVV10, HSE06 and DD-RSH-CAM put it 21%, 32% and 29% of the way up their gaps, and differ by 11% of the gap. These results aren't independent: they share the structures that were supplied, the hybrids otherwise start from r²SCAN+rVV10's structures and spins, or from each other's, and try no other charge, and r²SCAN+rVV10 takes HSE06's band edges.", "formation_energy_from_the_elements_in_mid_gap": {"about": "The guest comes from its element at 0 K, and any atom that it replaces returns to its own, so no compound limits their chemical potentials. The Fermi level is in the middle of HSE06's gap, and each method has its own lowest charge there. The elements have r²SCAN's structures and magnetic orders in each method, but for weak moments and moves worth under 0.05 eV, and any change that r²SCAN found in a larger supercell is added in each, unless the notes on HSE06 say otherwise. Unless it's noted otherwise, the r²SCAN and rev-vdW-DF2 values are VASP's, shifted by our DFT code's difference from it on single points in r²SCAN. The HSE06 value comes from the same code and supercells as its levels, with no dispersion forces. The rev-vdW-DF2 value comes from single points in VASP on r²SCAN's structures and spins, at each charge within 0.5 eV of the lowest in r²SCAN. HSE06's and rev-vdW-DF2's formation energies haven't been checked against measurements.", "r²SCAN+rVV10": {"program": "VASP, shifted towards our DFT code", "charge": -1, "energy_eV": -2.69}, "HSE06": {"program": "our DFT code", "charge": -1, "energy_eV": -2.27, "by_charge_with_fermi_level_at_valence_band_top_eV": {"+3": -3.04, "+1": -2.46, "−1": -1.54}}, "rev-vdW-DF2": {"program": "VASP, shifted towards our DFT code", "charge": -1, "energy_eV": -2.6}, "agreement": {"on_the_sign": "they agree", "spread_eV": 0.42, "spread_as_percent_of_the_mean_size": 17}}, "explaining_quantities": {"about": "These are for the first supercell, and the charges that came out stable, except those whose energy is only an estimate. Each functional relaxes from the last one's structure, and stops once it's predicted to gain under 8 meV more (16 in r²SCAN, after its first step), so distances may be a few hundredths of an Å off its own minimum, or still the last one's. One k-point can split bonds that should be equal, by as much as 6% for a soft centre in a narrow gap, and so a splitting of that size doesn't show a real distortion. A guest's move off its site may be false too. Orbitals are Kohn–Sham ones at the supercell's one k-point, which misses the band edges, and count from that functional's own valence-band top with no correction for the cell's charge, so they aren't transition levels. The nearest atoms needn't all be bonded.", "host_band_edges_on_r²SCAN+rVV10's_structure_with_the_mean_potentials_aligned": {"r²SCAN+rVV10": {"valence_band_top_eV": 0.0, "conduction_band_bottom_eV": 1.09}, "HSE06": {"valence_band_top_eV": -0.2, "conduction_band_bottom_eV": 1.21}}, "host_static_permittivity_in_r²SCAN_principal_values": [12.8, 101.4, 108.6], "r²SCAN+rVV10": {"moments_and_shares": "within VASP's atomic spheres", "by_charge": {"+3": {"nearest_atoms_Å": {"Sb": [2.06, 2.54], "Se": [2.88, 3.21]}, "largest_move_of_a_host_atom_Å": 2.33, "the_cell's_moment_μB": 0, "highest_filled_orbital": {"eV": -0.05, "percent_on_the_guest": 0}, "lowest_empty_orbital": {"eV": 1.09, "percent_on_the_guest": 0}}, "+1": {"nearest_atoms_Å": {"Sb": [2.04, 2.76], "Se": [2.53, 3.04]}, "largest_move_of_a_host_atom_Å": 1.41, "the_cell's_moment_μB": 0, "highest_filled_orbital": {"eV": -0.07, "percent_on_the_guest": 0}, "lowest_empty_orbital": {"eV": 1.3, "percent_on_the_guest": 1}}, "-1": {"nearest_atoms_Å": {"Sb": [2.24, 2.56, 2.77], "Se": [2.96]}, "largest_move_of_a_host_atom_Å": 0.54, "the_cell's_moment_μB": 0, "highest_filled_orbital": {"eV": -0.05, "percent_on_the_guest": 0}, "lowest_empty_orbital": {"eV": 1.36, "percent_on_the_guest": 0}}}}, "HSE06": {"moments_and_shares": "Hirshfeld's and Voronoi's, in our DFT code", "by_charge": {"+3": {"nearest_atoms_Å": {"Sb": [1.97, 3.07], "Se": [2.97, 3.17]}, "largest_move_of_a_host_atom_Å": 2.35, "the_cell's_moment_μB": 0, "highest_filled_orbital": {"eV": -0.04, "percent_on_the_guest": 0}, "lowest_empty_orbital": {"eV": 1.62, "percent_on_the_guest": 3}}, "+1": {"nearest_atoms_Å": {"Sb": [2.0, 2.82], "Se": [2.59, 3.05]}, "largest_move_of_a_host_atom_Å": 1.49, "the_cell's_moment_μB": 0, "highest_filled_orbital": {"eV": -0.07, "percent_on_the_guest": 0}, "lowest_empty_orbital": {"eV": 1.76, "percent_on_the_guest": 1}}, "-1": {"nearest_atoms_Å": {"Sb": [2.12, 2.63, 2.88], "Se": [2.93]}, "largest_move_of_a_host_atom_Å": 0.68, "the_cell's_moment_μB": 0, "highest_filled_orbital": {"eV": -0.05, "percent_on_the_guest": 0}, "lowest_empty_orbital": {"eV": 1.77, "percent_on_the_guest": 0}}}}, "DD-RSH-CAM": {"moments_and_shares": "Hirshfeld's and Voronoi's, in our DFT code", "by_charge": {"+3": {"nearest_atoms_Å": {"Sb": [1.94, 3.21], "Se": [2.98, 3.15]}, "largest_move_of_a_host_atom_Å": 2.31, "the_cell's_moment_μB": 0, "highest_filled_orbital": {"eV": -0.04, "percent_on_the_guest": 0}, "lowest_empty_orbital": {"eV": 1.53, "percent_on_the_guest": 2}}, "+1": {"nearest_atoms_Å": {"Sb": [1.98, 2.78], "Se": [2.56, 3.04]}, "largest_move_of_a_host_atom_Å": 1.44, "the_cell's_moment_μB": 0, "highest_filled_orbital": {"eV": -0.08, "percent_on_the_guest": 0}, "lowest_empty_orbital": {"eV": 1.67, "percent_on_the_guest": 1}}, "-1": {"nearest_atoms_Å": {"Sb": [2.04, 2.64, 2.92], "Se": [2.95]}, "largest_move_of_a_host_atom_Å": 0.72, "the_cell's_moment_μB": 0, "highest_filled_orbital": {"eV": -0.05, "percent_on_the_guest": 0}, "lowest_empty_orbital": {"eV": 1.7, "percent_on_the_guest": 0}}}}}, "structure": {"host": {"relaxed_in": "r²SCAN+rVV10", "relaxed_by": "our DFT code", "cell": {"a": 12.011, "b": 3.989, "c": 11.609}, "sites": [["Sb", "4c", 0.0304, 0.25, 0.171], ["Sb", "4c", 0.3552, 0.25, 0.9615], ["Se", "4c", 0.0531, 0.25, 0.6286], ["Se", "4c", 0.2104, 0.25, 0.3061], ["Se", "4c", 0.3721, 0.25, 0.5542]], "starting_structure": "a measured one from the Crystallography Open Database"}, "defect_in_r²SCAN+rVV10": {"supercell_vectors_Å": [[0.0, 0.0, -11.609], [0.0, -11.966, 0.0], [-12.011, 0.0, 0.0]], "the_16_nearest_atoms_from_the_guest_by_charge_Å": {"+3": [["Sb", -0.6, -1.84, 0.7], ["Sb", -0.77, 2.06, 1.27], ["Se", 0.59, 2.51, -1.28], ["Se", 1.75, -1.75, 2.04], ["Se", -1.99, -1.67, -2.02], ["Se", -1.35, 0.14, 3.03], ["Se", 1.72, 2.16, 2.12], ["Se", -1.73, 2.35, -2.09], ["Sb", -0.74, 0.17, -3.68], ["Se", 0.82, -3.79, -0.7], ["Sb", 1.13, 0.14, 4.0], ["Sb", 3.65, -1.72, -1.9], ["Se", -4.07, -1.69, 0.78], ["Se", 2.8, 0.29, -3.7], ["Se", -4.06, 2.28, 0.78], ["Se", 4.79, 0.3, 0.03]], "+1": [["Sb", -1.46, 0.91, 1.1], ["Se", -1.52, -1.92, -0.65], ["Sb", 2.26, 1.0, -1.23], ["Se", 0.52, 0.93, 2.85], ["Se", -0.5, 3.02, -0.14], ["Se", 1.35, -0.98, -2.98], ["Se", 3.32, -0.97, 0.76], ["Sb", 2.13, -2.99, -1.22], ["Se", -3.52, 1.03, -1.44], ["Sb", -2.44, -0.78, -3.17], ["Se", 0.37, -3.02, 2.76], ["Sb", -1.91, -3.39, 1.56], ["Se", 1.39, 3.01, -3.01], ["Se", 3.31, 3.03, 0.76], ["Se", -2.75, -1.08, 3.57], ["Sb", -2.41, 3.01, -2.71]], "-1": [["Sb", 1.39, 1.74, 0.25], ["Sb", 1.54, -2.02, 0.31], ["Sb", -2.66, -0.01, -0.75], ["Se", -0.09, 2.04, -2.13], ["Se", -0.07, -2.07, -2.11], ["Se", -2.09, 2.02, 0.96], ["Se", 0.77, -0.02, 2.98], ["Se", -2.07, -2.07, 0.95], ["Se", 2.98, -0.11, -0.82], ["Sb", 1.1, -0.05, -3.57], ["Se", 3.85, 1.93, 2.06], ["Se", 3.85, -2.03, 2.06], ["Se", -3.08, 0.0, 3.8], ["Se", 2.93, 3.89, -0.81], ["Se", 0.73, 3.94, 2.93], ["Sb", 3.22, -0.04, 3.8]]}}}, "notes": {"on all the methods": ["Charges from +3 to −1 were calculated, in a supercell of 60 atoms whose images lie 11.6 Å apart. There, at one mean-value k-point, away from Γ, VASP relaxed 77 defect structures with PBEsol, and then, with r²SCAN+rVV10, the best at each charge that the defect held. A relaxation stops, often at its first step in the second functional, once it is predicted to gain under 4 meV more in the first or 8 meV in the second (16 after its first step), and that gain is counted. One that runs out of steps may have up to 50 meV left. The size correction (after Kumagai and Oba) uses a static permittivity of 13 to 109 by axis. Of the structures in PBEsol, 48 began from random places, at charges of +1 and −1, and three of these came to no usable end. An earlier best structure at each such charge was also relaxed further in PBEsol, towards a tolerance of 0.2 meV. Where PBEsol left other forms near the best there, the lowest few were relaxed in r²SCAN+rVV10 too. Last, three in PBEsol began from the best structure of a nearby charge. That stage found no clearly lower state that is counted. Since the first supercell's size can decide between close structures, four more of them, at charges of +1 and −1, were relaxed in r²SCAN+rVV10 in a larger one too. No clearly lower state came of that. After all that, two more structures were supplied, since other runs of ours suggested a lower state or a further stable charge. At +3 and +2 there were two that we had reached by relaxations, at this charge or others, from a starting structure with the guest in a host atom's place and that atom beside it. Each was relaxed in r²SCAN+rVV10 in the first supercell and, if it was sound there, in the larger one, which decides. At +3 it gave the only state that the defect holds by itself in r²SCAN+rVV10. At +2 it came to no usable end in r²SCAN+rVV10. This study's search in PBEsol hadn't reached +3 and +2. Each form that we had reached so was also tried in PBEsol at any nearby charge where it seemed promising, and only the best were supplied.", "But for what was supplied, only its likeliest places and some random ones were calculated, so a lower one may have been missed.", "A guest that takes a host atom's site, and leaves that atom between the others, can count as this defect too, but the search often misses such forms. The values aren't compared with those of the two as separate defects, which may cost less.", "At a charge of +3 it has pushed one Se so far that it may have taken that atom's site, and left that atom as the interstitial. The two may then cost less apart.", "Only the nearest neighbours are listed, so longer bonds may be left out.", "Every value leaves out spin–orbit coupling, which in r²SCAN+rVV10 narrows the host's gap by 0.09 eV (8%).", "The host was relaxed with its symmetry kept. On a coarser k-mesh that both codes took, VASP's gap with the supercell's PAW files differs from our DFT code's in HSE06 by −0.030 eV (−2.1%), and in DD-RSH-CAM by −0.054 eV (−4.0%). The conduction-band bottom is set by our DFT code's gap, so depths below it from VASP's cells would change by as much against VASP's own.", "DD-RSH-CAM's share of exact exchange comes from the electronic permittivity in r²SCAN, and wasn't made self-consistent. Fitted to the screening in the random-phase approximation on r²SCAN's bands, its inverse range is 1.19 Å⁻¹.", "The search can still miss a lower structure. In 91 settled defects of a random sample, twelve further random starting structures at each charge that they held lowered the least energy at some Fermi level by over 0.1 eV in 11, in r²SCAN's first supercell. The median of those falls was 0.4 eV (17% of the gap), and the largest 1.9 eV. Counting unstable charges too, 27 of 424 states fell by over 0.1 eV. This record's search had one more round than was tested there, and how often that still misses a structure wasn't measured.", "To scale any error here, 0.1 eV is 7.1% of this crystal's gap in HSE06. The tests and other runs of ours that the methods' notes cite mostly used earlier builds of the programs."], "on r²SCAN+rVV10": ["Aligned by the mean electrostatic potential, HSE06's valence-band top lies 0.21 eV below r²SCAN+rVV10's, and its conduction-band bottom 0.12 eV above r²SCAN+rVV10's, whose gap is 1.09 eV with the supercell's settings. Unless it is said below, a deep level stays put while those edges move, so its depth changes by that edge's shift.", "With r²SCAN+rVV10, VASP also relaxed the states that are stable or nearly so in a larger supercell, of 120 atoms whose images lie 16.7 Å apart, and corrected them likewise. That changed their energies by −0.06 eV at +3, −0.01 eV at +1, −0.05 eV at 0 and +0.03 eV at −1. In that cell they and the perfect crystal were last relaxed with four k-points in place of one, which by itself changed their energies by up to 0.02 eV, except that a state with a trapped or a widely spread carrier kept one, and takes that change from a state without it. The results include those changes, while the structures are the first cell's. Any other charge takes the change of the nearest one that was repeated. Counting from the valence-band top, the first cell alone gave (+3/+1) at 0.22 eV; (+1/−1) at 0.27 eV.", "The level (+3/+1) takes more than one electron at once, and there the charge +2 lies at most 0.24 eV higher (which is what a free hole adds to the charge of +1), so the size of any negative U isn't known. The level (+1/−1) takes more than one electron at once (negative U), and there the charge 0 lies 0.29 eV higher by a hydrogen-like estimate.", "At a charge of −1, it has 2 Sb at 2.24 to 2.56 Å. At a charge of +1, it has 1 Sb at 2.04 Å, and one Se atom has moved 1.4 Å away from it, and two Se have formed a bond of 2.38 Å. At a charge of +3, it has 1 Sb at 2.06 Å, and one Se atom has moved 2.3 Å away from it, and two Se have formed a bond of 2.35 Å.", "From its element at 0 K, whatever else that would form, it costs 3.12 eV less.", "That near the valence-band top, and at so high a charge, (+3/+1) may not lie in the gap at all, given the error of the correction for the cell's size. The study stops at a charge of +3, though the defect may have more electrons to lose. So a level may be missing, and the formation energy too high where the Fermi level is low.", "F₂ is taken as no richer than at 1000 K and 1 bar, and all else is at 0 K. With the Fermi level less than 0.28 eV below the conduction-band bottom its energy is below zero, so it would form until it had pushed the Fermi level back.", "The chemical potentials rest on energies at 0 K in r²SCAN+rVV10, by our DFT code, of the elements, the host and any competing phases, each relaxed within its symmetry and searched for lower magnetic states in small cells. Those phases were picked from lists of known and predicted crystals by earlier calculations and learned potentials' estimates, so one may have been missed. Unmeasured cells that seem to be only the host with a little of the guest weren't counted.", "The potentials depend on a compound of which our lists have no measured structure. If it isn't really so stable, the defect would usually cost less."], "on HSE06": ["Our DFT code then relaxed the perfect cell and five of the defect's structures in HSE06, on the same lattice but without dispersion forces. The perfect cell's atoms moved by up to 0.04 Å, which gained 0.14 eV, and the defect's structures were given the same moves beforehand. The valence-band top and the gap of 1.44 eV are HSE06's by our DFT code for the crystal's own cell, whose atoms were relaxed likewise, but on a k-mesh and with its symmetry kept. That widened the gap by 0.03 eV.", "At each structure's end our DFT code searched for a lower electronic state, with the net spin free. The atoms were held in that search, so it can miss a state that is lower only once they have moved. For the states that count it found none more than 0.03 eV lower.", "Last, this hybrid relaxed the defect straight from each supplied structure. At +3 and +2 that gave the state that counts, whose gain on relaxing is from there.", "With r²SCAN+rVV10, VASP also relaxed the states that are stable or nearly so in a larger supercell, of 120 atoms whose images lie 16.7 Å apart, and corrected them likewise. That changed their energies by −0.06 eV at +3, −0.01 eV at +1, −0.05 eV at 0 and +0.03 eV at −1. In that cell they and the perfect crystal were last relaxed with four k-points in place of one, which by itself changed their energies by up to 0.02 eV, except that a state with a trapped or a widely spread carrier kept one, and takes that change from a state without it. HSE06 wasn't run in that cell, and its energies at those charges are given the same changes. Any other charge takes the change of the nearest one that was repeated. But the hybrid's state takes −0.03 eV at +2 instead, which is r²SCAN+rVV10's change for another of its structures or spins.", "As the Fermi level rises through the gap, the defect's charge goes from +3 to +1, then −1. (+3/+1) lies 0.29 eV above the valence-band top and 1.15 eV below the conduction-band bottom. It takes more than one electron at once (negative U), and there the charge +2 lies 0.55 eV higher. (+1/−1) lies 0.46 eV above the valence-band top and 0.98 eV below the conduction-band bottom. It takes more than one electron at once (negative U), and there the charge 0 lies 0.46 eV higher by a hydrogen-like estimate.", "Counting from the valence-band top, the study from r²SCAN+rVV10's energies, in HSE06's gap of 1.41 eV on r²SCAN's structure, has (+3/+1) at 0.24 eV; (+1/−1) at 0.29 eV.", "At a charge of −1, it has 1 Sb at 2.12 Å. At a charge of +1, it has 1 Sb at 2.00 Å, and one Se atom has moved 1.5 Å away from it, and two Se have formed a bond of 2.35 Å. At a charge of +3, it has 1 Sb at 1.97 Å, and one Se atom has moved 2.3 Å away from it, and two Se have formed a bond of 2.34 Å.", "The defect's own relaxation in HSE06 gained 0.12 eV at +3, 0.02 eV at +2, 0.05 eV at +1, 0.05 eV at 0 and 0.06 eV at −1.", "That near the valence-band top, and at so high a charge, (+3/+1) may not lie in the gap at all, given the error of the correction for the cell's size. The study stops at a charge of +3, though the defect may have more electrons to lose. So a level may be missing where the Fermi level is low."], "on DD-RSH-CAM": ["Our DFT code then relaxed the perfect cell and five of the defect's structures in DD-RSH-CAM, on the same lattice but without dispersion forces. The perfect cell's atoms moved by up to 0.03 Å, which gained 0.07 eV, and the defect's structures were given the same moves beforehand. The valence-band top and the gap of 1.37 eV are DD-RSH-CAM's by our DFT code for the crystal's own cell, whose atoms were relaxed likewise, but on a k-mesh and with its symmetry kept. That widened the gap by 0.02 eV. DD-RSH-CAM's share of exact exchange falls from 100% at short range to 7% at long range, which is the inverse of the crystal's electronic permittivity, and is half way between at 0.4 Å.", "At each structure's end our DFT code searched for a lower electronic state, with the net spin free. The atoms were held in that search, so it can miss a state that is lower only once they have moved. For the states that count it found none more than 0.03 eV lower.", "Last, this hybrid relaxed the defect straight from each supplied structure. At +3 that gave the state that counts, whose gain on relaxing is from there. At +2 that gave no clearly lower state that is counted.", "With r²SCAN+rVV10, VASP also relaxed the states that are stable or nearly so in a larger supercell, of 120 atoms whose images lie 16.7 Å apart, and corrected them likewise. That changed their energies by −0.06 eV at +3, −0.01 eV at +1, −0.05 eV at 0 and +0.03 eV at −1. In that cell they and the perfect crystal were last relaxed with four k-points in place of one, which by itself changed their energies by up to 0.02 eV, except that a state with a trapped or a widely spread carrier kept one, and takes that change from a state without it. DD-RSH-CAM wasn't run in that cell, and its energies at those charges are given the same changes. Any other charge takes the change of the nearest one that was repeated.", "As the Fermi level rises through the gap, the defect's charge goes from +3 to +1, then −1. (+3/+1) lies 0.30 eV above the valence-band top and 1.07 eV below the conduction-band bottom. It takes more than one electron at once, and there the charge +2 lies at most 0.30 eV higher (which is what a free hole adds to the charge of +1), so the size of any negative U isn't known. (+1/−1) lies 0.40 eV above the valence-band top and 0.97 eV below the conduction-band bottom. It takes more than one electron at once (negative U), and there the charge 0 lies 0.40 eV higher by a hydrogen-like estimate.", "Counting from the valence-band top, the study from r²SCAN+rVV10's energies, in HSE06's gap of 1.4 eV, has (+3/+1) at 0.24 eV; (+1/−1) at 0.29 eV. That puts (+3/+1) 1.17 eV and (+1/−1) 1.12 eV below HSE06's conduction-band bottom.", "At a charge of −1, it has 1 Sb at 2.04 Å, and one Sb atom has moved 0.7 Å towards it. At a charge of +1, it has 1 Sb at 1.98 Å, and one Se atom has moved 1.4 Å away from it, and two Se have formed a bond of 2.34 Å. At a charge of +3, it has 1 Sb at 1.94 Å, and one Se atom has moved 2.3 Å away from it, and two Se have formed a bond of 2.34 Å.", "The defect's own relaxation in DD-RSH-CAM gained 0.13 eV at +3, 0.05 eV at +1, 0.05 eV at 0 and 0.09 eV at −1.", "That near the valence-band top, and at so high a charge, (+3/+1) may not lie in the gap at all, given the error of the correction for the cell's size. The study stops at a charge of +3, though the defect may have more electrons to lose. So a level may be missing where the Fermi level is low."]}, "run_times": ["HSE06 single point, with a search for lower states, in our DFT code (60 atoms): 1,178 s on 8 vCPUs (Intel Xeon).", "HSE06 relaxation, with a search for lower states, in our DFT code, 4 runs (60 to 61 atoms): 841 to 6,498 s each on 8 vCPUs (AMD EPYC, Intel Xeon).", "HSE06 band edges of the host in our DFT code, 2 runs (20 atoms): 51 to 65 s each on 16 vCPUs (AMD EPYC).", "HSE06 relaxation of the host's own cell in our DFT code (20 atoms): 90 s on 8 vCPUs (AMD EPYC).", "DD-RSH-CAM single point, with a search for lower states, in our DFT code (60 atoms): 1,511 s on 8 vCPUs (Intel Xeon).", "DD-RSH-CAM relaxation, with a search for lower states, in our DFT code, 4 runs (60 to 61 atoms): 1,370 to 6,599 s each on 8 vCPUs (AMD EPYC, Intel Xeon).", "DD-RSH-CAM band edges of the host in our DFT code, 2 runs (20 atoms): 73 to 76 s each on 16 vCPUs (AMD EPYC).", "DD-RSH-CAM relaxation of the host's own cell in our DFT code (20 atoms): 147 s on 8 vCPUs (AMD EPYC).", "HSE06 relaxation, with a search for lower states, in our DFT code, 2 runs (61 atoms): 26 to 30 s each on one H100.", "DD-RSH-CAM relaxation, with a search for lower states, in our DFT code, 2 runs (61 atoms): 41 to 43 s each on one H100.", "HSE06 single point of a reference in our DFT code (2 atoms): 5 s on 8 vCPUs (AMD EPYC).", "r²SCAN+rVV10 single point, with a search for lower states, in our DFT code, 4 runs (60 to 61 atoms): 97 to 201 s each on 8 vCPUs (AMD EPYC, AMD EPYC 9755, Intel Xeon).", "r²SCAN+rVV10 single point of a reference in our DFT code (2 atoms): 4 s on 8 vCPUs (AMD EPYC)."]}